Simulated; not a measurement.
{"formula": "MgIn2S4", "space_group": "P-1", "property": "effective masses", "method": {"name": "r²SCAN+rVV10 without spin–orbit coupling or phonons, as the bare bands' conductivity masses, averaged over each edge's carriers at 300 K", "program": "The DFT code and BoltzTraP2 26.3.1", "known_error": "In our tests against HSE06 with spin–orbit coupling, r²SCAN's mean masses were 8% off for the electrons of 12 semiconductors and 13% off for the holes of nine, which were mostly too light."}, "notes": ["A carrier's mass is the harmonic mean over directions.", "The distance to the next band is the least at one k-point, among the states within 0.1 eV of the edge.", "Coordinates of k are in the reciprocal axes of the conventional cell.", "The remaining notes are on the crystal's structure and ground state.", "The gap in r²SCAN+rVV10 is typically 20 to 30% too narrow, by our tests."], "structure": {"cell": {"a": 6.77, "b": 7.818, "c": 12.769, "alpha": 81.12, "beta": 84.92, "gamma": 89.97}, "sites": [["Mg", "2i", 0.1328, 0.1996, 0.1997], ["Mg", "2i", 0.2493, 0.3747, 0.4985], ["In", "2i", 0.1392, 0.6997, 0.2011], ["In", "2i", 0.2401, 0.8755, 0.5002], ["In", "2i", 0.3699, 0.046, 0.8014], ["In", "2i", 0.3697, 0.5554, 0.7974], ["S", "2i", 0.0988, 0.6478, 0.3945], ["S", "2i", 0.105, 0.154, 0.3918], ["S", "2i", 0.1837, 0.7798, 0.879], ["S", "2i", 0.1865, 0.2815, 0.8785], ["S", "2i", 0.3103, 0.9723, 0.1202], ["S", "2i", 0.3121, 0.467, 0.1217], ["S", "2i", 0.3986, 0.5981, 0.6036], ["S", "2i", 0.4009, 0.1008, 0.6062]], "relaxed_in": "r²SCAN+rVV10", "starting_structure": "a calculated one from the Alexandria database"}, "values": {"electron_mass_mₑ": 0.24, "electron_masses_by_direction_mₑ": {"at 4° from b": 0.22, "at 21° from [10−1]": 0.24, "at 15° from [101]": 0.25}, "electron_mass_within_layers_mₑ": 0.23, "electron_density_of_states_mass_mₑ": 0.23, "effective_density_of_conduction_states_at_300_K_per_cm3": 2.7e+18, "conduction_bottom_at": "Γ", "distance_to_the_next_conduction_band_eV": 0.67, "hole_mass_mₑ": 1.9, "hole_masses_by_direction_mₑ": {"at 8° from b": 1.1, "at 8° from a": 1.5, "normal to the ab plane": 31}, "hole_mass_within_layers_mₑ": 1.3, "hole_density_of_states_mass_mₑ": 7.3, "effective_density_of_valence_states_at_300_K_per_cm3": 5e+20, "valence_top_at": "near k = (0.43, 0, 0.33)", "distance_to_the_next_valence_band_eV": 0.0}, "ground_state": {"method": "r²SCAN+rVV10", "program": "dft", "energy_above_hull_meV_per_atom": 24, "magnetic_order": "none"}, "notes_on_the_results": {"notes": ["The remaining notes are on the crystal's structure and ground state.", "The crystal lies 24 meV per atom above another structure of this formula, one from the Materials Project in space group Fd-3m."]}, "run_times": {"this_property": ["r²SCAN+rVV10 single point with band energies, 7 runs (28 atoms, 18 k-points): from 6 s (bands at 1 k-point) to 56 s (bands at 320 k-points) on 16 vCPUs, summing to 4.3 min.", "BoltzTraP2, band interpolation and Boltzmann transport (28 atoms, 7 bands, 664 irreducible k-points): 31 s on 4 vCPUs (AMD EPYC).", "Together these used 72 vCPU-minutes."]}}